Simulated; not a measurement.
{"material": "A monolayer of TaOClI (Cl and I on alternate bridges, with the metals paired across Cl), of NbOI₂'s type", "series": ["Monolayers of NbOI₂'s type, with X, Cl and I (Cl and I on alternate bridges, with the metals paired across Cl): the element X changes", "Monolayers of NbOI₂'s type, with Ta, X and I (X and I on alternate bridges, with the metals paired across X): the element X changes", "Monolayers of NbOI₂'s type, with Ta, Cl and X (Cl and X on alternate bridges, with the metals paired across Cl): the element X changes"], "method": "Plane-wave PAW DFT in VASP, with static nuclei and a dipole correction, for a free-standing layer. It's relaxed in r²SCAN+rVV10 at 700 eV and 8×6 k-points, and everything is relaxed again in each of r²SCAN, PBEsol and LDA. The polar form's lattice is relaxed. HSE06 gives single points on the r²SCAN+rVV10 structures, at 450 eV and 6×4 k-points. Levels are generalised Kohn–Sham ones, on the mesh and the lines of symmetry, or for HSE06 on its mesh and at the main method's edges and valleys. Spin–orbit coupling is left out unless it's named, and starts with spin were tried in r²SCAN+rVV10. The layer's type of structure is assumed, and it may never have been made in that form. The polar form is tested by shaking it and relaxing it again without symmetry, in one cell. A reversal is the same in every cell, on the polar form's lattice. Its path is a climbing-image elastic band without symmetry, by way of the lowest of several forms that lie midway between the polarities. Any other of those that lies under that band's top gets a band too, and the lowest top, to within 1%, is the barrier. It's tested for a lower way beside it, by its curvatures or, if it's a midway form, by a shake. HSE06's barrier is only the highest of its energies at the summits and wells of r²SCAN+rVV10's path, and not its own saddle's. Real layers switch by nuclei and moving walls, so the barrier gives no coercive field or Curie temperature. The FFT grids are set by hand, so that compared runs share them, and VASP warns wherever one is under its accurate size.", "definitions": "The layer has metal–oxygen chains along x, which halogens bridge along y, in a rectangular cell of 8 atoms. Its polar shift is the metals' along x, from midway between their oxygens. The pairing is the difference between the long and short metal–metal distances along y. The polarisation is the dipole per area, from Berry phases on the straight way from no shift, and the effective charge is a metal's share of that dipole over the shift.", "known_errors": ["Against measurements, r²SCAN+rVV10's mean absolute error, as a share of their mean, is 0.4% for lattice constants (16 values; 8% in changes between like cases, with 15 of 16 the right way; mark met); 21% for polar displacements in the types of NbOI₂ and CuInP₂S₆ (8 values, mostly too low; 33% in changes between like cases, with 5 of 5 the right way; mark missed); 5% for the metals' pairing in NbOI₂'s type (3 values, mostly too high; 16% in changes between like cases, with 3 of 3 the right way; mark met); and it's right on whether one cell is polar, antipolar or centred for 17 of 17 compounds (mark met). The marks are our own, and were set beforehand. Nearly all those measurements are of bulk crystals, and some at room temperature. They don't include the lattices of SnS, SnSe, GeS or GeSe, on which the methods differ far more.", "Polarisations and barriers weren't checked against measurements. In an early sample of these monolayers, r²SCAN+rVV10's barriers differ from the RPA's by 4.6% (4 cases, mostly above, and 8% at worst). A barrier depends steeply on the lattice. Repeats with other shakes and four times the search found no lower form, and moved the relaxed barriers by up to 0.2 meV a cell in SnS, GeSe and In₂Se₃, and 2.5 meV (0.9%) in CuInP₂S₆.", "In an early sample, Quantum ESPRESSO differs from VASP by 0.1% (2 cases, mostly below, and 0.8% at worst) in the polarisation, and 3.0% (2 cases, and 47% at worst) in the barrier. Each such percentage is the sum of the differences' sizes over the sum of the values'. A later case can differ by more than the sample's worst.", "Band edges and gaps weren't checked against measurements. These methods' gaps, HSE06's included, are usually under a free layer's quasiparticle gap."], "verdict": {"r²SCAN+rVV10": "It has no polar well of 0.1 meV a cell or more.", "r²SCAN": "It has no polar well of 0.1 meV a cell or more.", "PBEsol": "It has no polar well of 0.1 meV a cell or more.", "LDA": "It has no polar well of 0.1 meV a cell or more.", "methods_agree_on_whether_it_has_a_stable_polar_form": "yes"}, "form_relaxed_from_a_polar_start": {"r²SCAN+rVV10": {"lattice_A": [3.85, 7.116], "thickness_A": 3.93, "polar_shift_A": 0.0, "pairing_A": 1.314}, "r²SCAN": {"lattice_A": [3.856, 7.154], "thickness_A": 3.93, "polar_shift_A": 0.0, "pairing_A": 1.334}, "PBEsol": {"lattice_A": [3.852, 7.097], "thickness_A": 3.9, "polar_shift_A": 0.0, "pairing_A": 1.283}, "LDA": {"lattice_A": [3.831, 7.032], "thickness_A": 3.87, "polar_shift_A": 0.0, "pairing_A": 1.256}, "r²SCAN+rVV10_bonds_A": ["Ta: 2 O at 1.93, 2 Cl at 2.44, 2 I at 2.87"], "gap_eV": {"r²SCAN+rVV10": 1.131, "r²SCAN": 1.122, "PBEsol": 0.811, "PBEsol with spin–orbit coupling": 0.784, "LDA": 0.784, "HSE06": 1.771}, "valence_and_conduction_edges_against_the_vacuum_above_eV": {"r²SCAN+rVV10": [-5.761, -4.631], "r²SCAN": [-5.748, -4.627], "PBEsol": [-5.466, -4.655], "PBEsol with spin–orbit coupling": [-5.445, -4.661], "LDA": [-5.66, -4.876], "HSE06": [-6.171, -4.4]}, "their_places": {"r²SCAN+rVV10": ["X", "Y"], "PBEsol with spin–orbit coupling": ["0.08 of the way from X to S", "Y"], "HSE06": ["X", "Y"]}}, "other_forms'_energies_on_that_lattice_meV_per_cell": {"with no polar shift": {"r²SCAN+rVV10": 0.0, "r²SCAN": 0.0, "PBEsol": 0.0, "LDA": 0.0}, "with the cell's two metals shifted opposite ways": {"r²SCAN+rVV10": "relaxes to no shift", "r²SCAN": "relaxes to no shift", "PBEsol": "relaxes to no shift", "LDA": "relaxes to no shift"}}, "other_forms'_energies_on_their_own_lattices_meV_per_cell": {"with no polar shift": {"r²SCAN+rVV10": 0.0, "r²SCAN": 0.0, "PBEsol": 0.0, "LDA": 0.0}, "with the cell's two metals shifted opposite ways": {"r²SCAN+rVV10": "relaxes to no shift", "r²SCAN": "relaxes to no shift", "PBEsol": "relaxes to no shift", "LDA": "relaxes to no shift"}, "with the metals paired across the other halogen, from a polar start": {"r²SCAN+rVV10": 1.25, "r²SCAN": 11.22, "PBEsol": 57.49, "LDA": 63.3}}, "other_forms_in_larger_cells": {"search": "The learned potential PET-MAD relaxed 96 shaken starts in cells of 1×1, 2×1 and 1×2, on the polar form's lattice. It found no other form lower than 10 meV an atom above the polar one."}, "r²SCAN+rVV10_structure_relaxed_from_a_polar_start": {"cell_A": [[3.8502, 0.0, 0.0], [0.0, 7.1159, 0.0], [0.0, 0.0, 18.0]], "fractional_positions": {"Ta": "0.0130 0.7962 0.5000; 0.0130 0.2038 0.5000", "O": "0.5129 0.7879 0.5000; 0.5129 0.2121 0.5000", "Cl": "0.0129 0.0000 0.6093; 0.0129 0.0000 0.3907", "I": "0.0129 0.5000 0.6082; 0.0129 0.5000 0.3918"}}, "run_times": ["r²SCAN+rVV10 relaxation in VASP, 6 runs (8 atoms): 478 to 6,730 s each on 16 vCPUs (AMD EPYC, Intel Xeon).", "r²SCAN+rVV10 single point and bands in VASP (8 atoms): 539 s on 32 vCPUs (AMD EPYC).", "r²SCAN+rVV10 relaxation in VASP, 3 runs (8 atoms): 895 to 1,704 s each on 32 vCPUs (AMD EPYC, Intel Xeon).", "r²SCAN relaxation in VASP, 4 runs (8 atoms): 443 to 1,686 s each on 16 vCPUs (AMD EPYC, Intel Xeon).", "r²SCAN single point and bands in VASP (8 atoms): 326 s on 32 vCPUs (AMD EPYC).", "r²SCAN relaxation in VASP, 4 runs (8 atoms): 260 to 1,839 s each on 32 vCPUs (AMD EPYC, Intel Xeon).", "PBEsol relaxation in VASP, 7 runs (8 atoms): 117 to 1,311 s each on 16 vCPUs (AMD EPYC).", "PBEsol single point and bands in VASP (8 atoms): 339 s on 16 vCPUs (AMD EPYC).", "PBEsol single point and bands with spin–orbit coupling in VASP (8 atoms): 863 s on 32 vCPUs (AMD EPYC).", "LDA relaxation in VASP, 7 runs (8 atoms): 123 to 1,532 s each on 16 vCPUs (AMD EPYC).", "LDA single point and bands in VASP (8 atoms): 336 s on 16 vCPUs (AMD EPYC).", "HSE06 single point in VASP (8 atoms): 1,064 s on 32 vCPUs (AMD EPYC).", "r²SCAN+rVV10 single points with spin in VASP (8 atoms): 2,091 s on 16 vCPUs (AMD EPYC).", "a search for other forms with the learned potential PET-MAD (16 atoms): 67 s on 16 vCPUs (Intel Xeon)."]}